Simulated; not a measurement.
{"formula": "MgCr5S8", "space_group": "I-4m2", "property": "lattice thermal conductivity", "of": {"temperature_K": 300}, "method": {"name": "the phonons' Boltzmann equation with three-phonon, four-phonon and isotope scattering but none by spins, and wave-like tunnelling between branches, on forces from r²SCAN", "program": "The DFT code, phono3py 4.13 and FourPhonon 1.3, with our own scripts for the force constants", "known_error": "In our test of r²SCAN near 300 K on 44 crystals that are bonded in three dimensions, it lay typically 13% above single crystals' measured values and 50% above polycrystals', and one in ten was off by a factor of 2. None of those was a metal or a magnet, or held hydrogen."}, "notes": ["The conductivity is a mean over directions, for the perfect lattice as it is at 0 K, whether or not that survives to this temperature.", "The force constants were fitted to the forces in 50 randomly displaced supercells, without the long-range forces of Born charges, for which the crystal's gap in r²SCAN is too narrow.", "The forces are those of the ferromagnetic state that was calculated, at 0 K. Heat that the spins carry is left out, and so is their scattering of phonons. That scattering would lower the lattice's part, above all where the spins are disordered. In our test at 300 K, MnF₂, MnO and MnTe, and NiO and Fe₂O₃ with a U, came out at 0.7 to 1.4 times their measured conductivities, but Cr₂O₃ at 3.4 times.", "The strongest bonds set the cubic forces' share, which says little of a loosely held atom.", "The carriers' medians are weighted by the heat that each mode carries, and that of the free path needn't be the product of the other two. These medians follow whichever modes still carry the heat, so more scattering can raise them.", "Branches are counted from the lowest at each wavevector.", "The phonons' mesh has 490 wavevectors, and a listed mode's share of the heat is that of all its equivalent wavevectors together. The modes nearest Γ also stand for the longer waves that the mesh misses, so their shares, and those of the lowest frequencies, depend on the mesh.", "Tunnelling between branches is in the conductivity, and is left out of the shares of the heat and of the medians.", "The crystal is taken as perfectly ordered, and any mixing of its elements on one kind of site, as in a solid solution, would usually lower the conductivity, and greatly if their masses differ widely.", "An element's sites are numbered in the order in which the structure lists them.", "The heat capacity and the diffusivity too are the vibrations' alone.", "Wavevectors q are in the reciprocal axes of the conventional cell.", "The remaining notes are on the crystal's structure and ground state.", "r²SCAN can choose the wrong magnetic order, or give one to a crystal that really has none."], "caution": "The crystal's structure or ground state is in some doubt; see the notes after the results.", "structure": {"cell": {"a": 7.321, "c": 9.638}, "sites": [["Mg", "2a", 0, 0, 0], ["Cr", "2c", 0, 0.5, 0.25], ["Cr", "8i", 0.2509, 0, 0.3752], ["S", "8i", 0.2178, 0, 0.6279], ["S", "8i", 0.2825, 0, 0.1286]], "relaxed_in": "r²SCAN", "starting_structure": "a calculated one from the Alexandria database"}, "values": {"conductivity_W_per_m_K": 12, "conductivity_by_axis_W_per_m_K": {"a": 13, "b": 13, "c": 10}, "isotopically_pure_conductivity_W_per_m_K": 12, "conductivity_in_100_nm_grains_W_per_m_K": 5.8, "conductivity_by_axis_within_one_100_nm_grain_W_per_m_K": {"a": 6.2, "b": 6.2, "c": 4.8}, "frequency_below_which_heat_is_carried_in_100_nm_grains_cm-1": {"50%": 80, "90%": 197}, "percent_of_heat_by_the_lowest_three_branches_in_100_nm_grains": 65, "lattice_thermal_diffusivity_mm2_per_s": 6.0, "isochoric_heat_capacity_MJ_per_m3_K": 1.97, "heat_carriers": {"median_free_path_nm": 100, "median_speed_km_per_s": 3.2, "median_lifetime_ps": 30, "percent_of_heat_capacity_that_carries_half_the_heat": 0.74}, "frequency_below_which_heat_is_carried_cm-1": {"50%": 59, "90%": 148}, "percent_of_heat_by_frequency_cm-1": {"0 to 40": 26, "40 to 60": 28, "60 to 80": 17, "80 to 100": 9, "100 to 120": 4, "120 to 140": 4, "140 to 160": 4, "160 to 180": 2, "180 to 200": 2, "over 200": 5}, "percent_of_heat_by_branch": {"1": 21, "2": 37, "3": 23, "4": 3, "5": 2, "6": 2, "7 to 42": 12}, "modes_that_carry_the_most_heat": [{"branch": 2, "at": "q = (1/7, 0, 0)", "equivalent_wavevectors": 4, "frequency_cm-1": 23, "speed_km_per_s": 3.5, "lifetime_ps": 220, "percent_of_heat": 5.3}, {"branch": 3, "at": "q = (1/7, 0, 1/5)", "equivalent_wavevectors": 8, "frequency_cm-1": 59, "speed_km_per_s": 6.1, "lifetime_ps": 38, "percent_of_heat": 5.1}, {"branch": 3, "at": "q = (1/7, 0, 0)", "equivalent_wavevectors": 4, "frequency_cm-1": 42, "speed_km_per_s": 6.3, "lifetime_ps": 63, "percent_of_heat": 5.0}, {"branch": 2, "at": "q = (1/7, 0, 1/5)", "equivalent_wavevectors": 8, "frequency_cm-1": 31, "speed_km_per_s": 3.2, "lifetime_ps": 84, "percent_of_heat": 3.1}, {"branch": 2, "at": "q = (1/7, 1/7, 0)", "equivalent_wavevectors": 4, "frequency_cm-1": 32, "speed_km_per_s": 3.4, "lifetime_ps": 150, "percent_of_heat": 3.0}, {"branch": 3, "at": "q = (1/7, 1/7, 1/5)", "equivalent_wavevectors": 8, "frequency_cm-1": 72, "speed_km_per_s": 5.8, "lifetime_ps": 27, "percent_of_heat": 2.9}, {"branch": 1, "at": "q = (1/7, 0, 0)", "equivalent_wavevectors": 4, "frequency_cm-1": 21, "speed_km_per_s": 3.2, "lifetime_ps": 120, "percent_of_heat": 2.6}, {"branch": 2, "at": "q = (1/7, 1/7, 1/5)", "equivalent_wavevectors": 8, "frequency_cm-1": 39, "speed_km_per_s": 3.3, "lifetime_ps": 62, "percent_of_heat": 2.2}], "heat_capacity_weighted_anharmonic_linewidth_percent_of_frequency": 0.62, "cubic_forces_at_classical_thermal_displacements_percent_of_harmonic": 16, "four_phonon_percent_of_heat_carrying_phonons_scattering": 4, "tunnelling_percent_of_conductivity": 2}, "ground_state": {"method": "r²SCAN", "program": "dft", "energy_above_hull_meV_per_atom": 19, "magnetic_order": "ferromagnetic"}, "notes_on_the_results": {"notes": ["The conductivity would be 4% higher without four-phonon scattering, and 1% lower in the relaxation-time approximation.", "Our own correction for the longest sound waves, which phono3py's mesh samples poorly, gives 15% of the conductivity.", "The grains' walls are taken to scatter every phonon. The conductivity in grains includes 0.24 W/(m K) of tunnelling, which was calculated again with the walls' scattering added to the modes' widths. The values by axis within one grain include tunnelling.", "By the fitted force constants, the lowest optical mode at Γ is 108 cm⁻¹, moving the atoms mostly along c, with 81% of its kinetic energy on Cr (71% on Cr1) and 19% on S (12% on S1); and the lowest mode of the waves that double the cell, at q = (1/2, 0, 1/2), is 60 cm⁻¹, with 52% of its kinetic energy on Cr (37% on Cr2 and 14% on Cr1) and 46% on S (24% on S1 and 22% on S2). A mode can be low because its atoms are heavy, so these shares needn't show which atom is held most loosely.", "A separate calculation of its harmonic spectrum, by frozen waves, found no imaginary mode at its own wavevectors.", "The remaining notes are on the crystal's structure and ground state.", "The crystal's relaxation began in space group F-43m with 14 atoms in the primitive cell, and didn't keep that symmetry.", "The gap depends on the magnetic order: on the k-points of the final runs in r²SCAN, an order with opposed spins at +7.7 meV per Cr has a gap about 0.4 eV wider than the given order's.", "Calculated moments can open a gap as narrow as this crystal's in one that is really a metal, as r²SCAN's do in TaSe₂, though a real gap may also be wider."]}, "run_times": {"this_property": ["Drawing of randomly displaced supercells: 2 s on 4 vCPUs (Intel Xeon).", "r²SCAN single point, 54 runs (spin-polarised): from 76 s (84 atoms, 12 k-points) to 5.3 min (140 atoms, 20 k-points) on 16 vCPUs (AMD EPYC), summing to 2.8 h.", "phono3py and FourPhonon, phonon Boltzmann transport with three-phonon scattering and randomly sampled four-phonon processes, after a fit of force constants to given forces (14 atoms, 490 three-phonon q-points): 4.8 min on 16 vCPUs (AMD EPYC).", "Together these used 46 vCPU-hours."]}}